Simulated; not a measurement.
{"material": "In(101) on LaAlO₃(10−10) (rhombohedral perovskite structure)", "family": "metal films on oxides and halides", "design": {"metal": "In(101)", "substrate": "LaAlO3(10-10)"}, "interface": "In(101) on LaAlO₃(10−10) (rhombohedral perovskite structure)", "metal_structure": "body-centred tetragonal", "model": "A clean film on a clean face, at 0 K. It is strained to a common cell with at least six of its atoms to a layer, and never to a smaller one or a multiple of that, even where the two lattices match, so it usually meets the face at many different sites. The work of adhesion is the work to part them, or twice the metal's surface energy if that is less. The contact angle follows from it by the Young–Dupré equation.", "method": "r²SCAN+rVV10 with PAW at 450 eV, in the DFT code. The learned potential PET-MAD searched for the face's reconstruction and the film's placing, and DFT relaxed the lowest that it found, with the ceramic's lower half held and the film's outer layers rigid. There is no dipole correction. Each material's crystal and surface energy, and an insulator's band edges, were calculated once beforehand, and aren't among this design's timed runs.", "check_against_measurements": {"summary": "The work of adhesion was compared with published wetting, mostly read at second hand (Harding 1970, Ogino 1973, Li 1992, Gladkikh 2015, and others). Nearly all is of liquid drops, whose works were divided by 0.78, the median ratio of the liquids' measured tensions to the calculated surface energies. On 46 pairs, changes were 0.73 J/m² off, against 0.84 for predicting none, but changes of substrate alone were no better than predicting none, and Fe, Co and Ni on silica came out about 1 J/m² too low. So the least change is supported only for a change of metal. A single contact angle, fitted to all pairs, does better, at 0.60. Pairs that reacted in the laboratory were left out, though some are allowed here, such as Ti on MgO. The angle was not scored, and the height and the barrier are unchecked. Three pairs that were found later, on Y₂O₃ and BaTiO₃, were missed by 0.4 to 0.6 J/m², and leave those figures nearly as they are. Only 16 of the listed crystals were compared, so the rest are unchecked, as are films of Sb, Bi and compounds.", "properties": {"work of adhesion": {"bar": "missed, with an error in a change of 0.73 J/m² where at most 0.45 was allowed, and 73% of signs right where 80% were needed", "least_change_taken_as_resolved": "0.8 J/m²"}}, "failed": {"a work of adhesion's change between two substrates": "an error in a change of 0.68 J/m², against a bar of 0.45 and 0.60 for predicting no change"}}, "known_limit": "The work to part is the strained film's, while the metal's surface energy is the unstrained one. The contact angle, the cap on the work of adhesion and any interface energy therefore mix the two, and may be biased where the strain changes the film's area by over 5%, as it does in this cell. The size of that bias wasn't calculated.", "work_of_adhesion_J_per_m2": 0.69, "work_to_part_J_per_m2": 0.69, "work_to_part_before_sides_relax_J_per_m2": 0.75, "work_to_part_by_PET_MAD_J_per_m2": 0.54, "given_back_as_sides_relax_J_per_m2": {"film": 0.01, "ceramic": 0.06}, "contact_angle_degrees": 70, "metal_surface_energy_J_per_m2": 0.52, "ceramic_surface_energy_mean_of_both_faces_J_per_m2": 1.86, "first_layer_above_highest_ceramic_atom_angstrom": 2.21, "first_layer_to_nearest_ceramic_atom": {"In–O": {"least_angstrom": 2.24, "mean_angstrom": 3.3, "film_atoms": 8, "film_atoms_near_the_least": 2, "near_means_within_angstrom": 0.35}, "In–La": {"least_angstrom": 3.48, "mean_angstrom": 4.08, "film_atoms": 8, "film_atoms_near_the_least": 4, "near_means_within_angstrom": 0.35}, "In–Al": {"least_angstrom": 3.66, "mean_angstrom": 4.22, "film_atoms": 8, "film_atoms_near_the_least": 2, "near_means_within_angstrom": 0.35}}, "in_the_top_angstrom_of_a_cell_of_the_bare_face": "2 O and 2 La", "area_angstrom2": 70.0, "film_principal_strains": [-0.014, -0.0657], "angle_as_laid_between_film_shortest_in_plane_bond_and_face_shortest_repeat_degrees": 31.4, "k_mesh": [5, 2, 1], "electron_barrier_with_HSE06_edges_eV": 1.37, "ceramic_HSE06_gap_on_its_mesh_eV": 5.29, "barrier_range_over_the_middle_atoms_eV": 0.26, "barrier_definition": "The bulk's HSE06 conduction edge, lined up on the electrostatic potential at the slab's middle atoms, less the slab's r²SCAN+rVV10 Fermi level. The range is the span of those atoms' line-ups. That span is between single sites of a thin, relaxed slab, and isn't the mean's error. In 173 test designs the innermost atoms alone moved the mean by at most about 0.25 eV.", "bulk_HSE06_and_r2SCAN_edges_seconds_on_16_CPUs": 36, "crystals": ["LaAlO₃ is indexed in R-3c, with a = 5.353 Å, c = 13.077 Å, as DFT relaxed it. It started from the Crystallography Open Database's entry 1521190, which PET-MAD relaxed first."], "structure_relaxed_by_PET_MAD": {"cell_angstrom": [[-2.028, 4.954, 0.0], [-12.102, -4.954, 0.0], [0.0, 0.0, 31.558]], "elements": ["O", "O", "O", "La", "La", "Al", "Al", "O", "O", "O", "O", "O", "O", "La", "La", "Al", "Al", "O", "O", "O", "O", "O", "O", "La", "La", "Al", "Al", "O", "O", "O", "O", "O", "O", "La", "La", "Al", "Al", "O", "O", "O", "O", "O", "O", "La", "La", "Al", "Al", "O", "O", "O", "O", "O", "O", "La", "La", "Al", "Al", "O", "O", "O", "In", "In", "In", "In", "In", "In", "In", "In", "In", "In", "In", "In", "In", "In", "In", "In", "In", "In", "In", "In", "In", "In", "In", "In", "In", "In", "In", "In", "In", "In", "In", "In"], "positions_angstrom": [[-9.143, -3.412, 5.501], [-4.887, 3.45, 5.5], [-2.165, 1.704, 6.619], [-9.204, 1.975, 6.414], [-1.154, -0.43, 6.414], [-4.099, -1.662, 6.667], [-12.167, 0.79, 6.666], [-8.427, -0.256, 6.62], [-12.676, -0.862, 6.94], [-5.618, -0.837, 6.94], [-6.52, 1.701, 7.312], [-11.534, -3.302, 7.31], [-11.018, 1.032, 8.05], [-4.028, 1.285, 8.011], [-10.05, -1.262, 8.011], [-1.026, 2.49, 7.869], [-7.066, -0.016, 7.87], [-3.108, -1.03, 8.05], [-7.554, -1.738, 8.636], [-2.582, 3.373, 8.636], [-1.46, 0.888, 8.992], [-8.498, 0.82, 8.993], [-5.961, 0.223, 9.473], [-11.146, -4.558, 9.594], [-7.12, 2.866, 9.595], [-10.082, 1.654, 9.596], [-2.006, -0.817, 9.596], [-12.173, -1.861, 9.473], [-4.518, 2.408, 10.194], [-9.612, -2.408, 10.194], [-10.582, 0.064, 10.483], [-3.481, -0.044, 10.483], [-2.983, 4.358, 11.182], [-8.014, -0.385, 11.012], [-1.945, 2.095, 11.013], [-5.044, 0.82, 11.056], [-11.106, -1.647, 11.06], [-7.138, -2.718, 11.179], [-11.641, -3.34, 11.699], [-6.609, 1.654, 11.737], [-5.538, -0.758, 11.995], [-12.563, -0.873, 11.991], [-10.025, -1.406, 12.647], [-3.036, -1.22, 12.591], [-11.125, 1.207, 12.6], [-14.103, -0.012, 12.782], [-6.051, -2.454, 12.786], [-4.103, 1.41, 12.633], [-8.585, 0.797, 13.399], [-1.55, 0.832, 13.389], [-2.443, 3.35, 13.683], [-7.48, -1.627, 13.683], [-6.742, 2.82, 14.108], [-12.015, -2.097, 14.226], [-6.007, 0.48, 14.17], [-8.984, -0.805, 14.0], [-2.943, 1.714, 13.992], [-10.915, -4.21, 14.049], [-3.974, 1.073, 15.206], [-10.16, -1.047, 15.228], [-7.136, 0.003, 17.538], [-9.799, 1.908, 17.68], [-10.198, -1.133, 17.426], [-12.872, 0.611, 17.21], [-13.285, -2.488, 17.545], [-15.937, -0.71, 17.63], [-16.278, -3.753, 17.398], [-6.863, 2.975, 16.694], [-8.429, 3.532, 20.265], [-8.934, 0.418, 20.371], [-11.528, 2.3, 20.364], [-11.984, -0.788, 20.29], [-14.489, 1.042, 20.27], [-14.98, -2.061, 20.359], [-17.578, -0.175, 20.339], [-5.937, 1.702, 20.276], [-8.449, 3.612, 23.358], [-8.947, 0.516, 23.358], [-11.474, 2.373, 23.358], [-11.973, -0.723, 23.358], [-14.5, 1.135, 23.358], [-14.999, -1.962, 23.358], [-17.525, -0.104, 23.358], [-18.024, -3.2, 23.358], [-8.386, -1.276, 26.058], [-10.912, 0.582, 26.058], [-11.411, -2.515, 26.058], [-13.938, -0.657, 26.058], [-14.437, -3.753, 26.058], [-16.964, -1.896, 26.058], [-17.462, -4.992, 26.058], [-7.887, 1.82, 26.058]]}, "structure_relaxed_by_DFT": {"cell_angstrom": [[-2.028, 4.954, 0.0], [-12.102, -4.954, 0.0], [0.0, 0.0, 31.558]], "elements": ["O", "O", "O", "La", "La", "Al", "Al", "O", "O", "O", "O", "O", "O", "La", "La", "Al", "Al", "O", "O", "O", "O", "O", "O", "La", "La", "Al", "Al", "O", "O", "O", "O", "O", "O", "La", "La", "Al", "Al", "O", "O", "O", "O", "O", "O", "La", "La", "Al", "Al", "O", "O", "O", "O", "O", "O", "La", "La", "Al", "Al", "O", "O", "O", "In", "In", "In", "In", "In", "In", "In", "In", "In", "In", "In", "In", "In", "In", "In", "In", "In", "In", "In", "In", "In", "In", "In", "In", "In", "In", "In", "In", "In", "In", "In", "In"], "positions_angstrom": [[-9.143, -3.412, 5.501], [-4.887, 3.45, 5.5], [-2.165, 1.704, 6.619], [-9.204, 1.975, 6.414], [-1.154, -0.43, 6.414], [-4.099, -1.662, 6.667], [-12.167, 0.79, 6.666], [-8.427, -0.256, 6.62], [-12.676, -0.862, 6.94], [-5.618, -0.837, 6.94], [-6.52, 1.701, 7.312], [-11.534, -3.302, 7.31], [-11.018, 1.032, 8.05], [-4.028, 1.285, 8.011], [-10.05, -1.262, 8.011], [-1.026, 2.49, 7.869], [-7.066, -0.016, 7.87], [-3.108, -1.03, 8.05], [-7.554, -1.738, 8.636], [-2.582, 3.373, 8.636], [-1.46, 0.888, 8.992], [-8.498, 0.82, 8.993], [-5.961, 0.223, 9.473], [-11.146, -4.558, 9.594], [-7.12, 2.866, 9.595], [-10.082, 1.654, 9.596], [-2.006, -0.817, 9.596], [-12.173, -1.861, 9.473], [-4.518, 2.408, 10.194], [-9.612, -2.408, 10.194], [-10.586, 0.068, 10.491], [-3.48, -0.042, 10.489], [-2.968, 4.352, 11.161], [-8.018, -0.389, 11.051], [-1.967, 2.089, 11.05], [-5.059, 0.821, 11.069], [-11.109, -1.653, 11.068], [-7.146, -2.703, 11.164], [-11.658, -3.357, 11.657], [-6.639, 1.662, 11.659], [-5.566, -0.744, 11.989], [-12.567, -0.882, 11.986], [-10.028, -1.432, 12.647], [-3.057, -1.217, 12.632], [-11.11, 1.202, 12.642], [-14.107, -0.006, 12.757], [-6.043, -2.446, 12.762], [-4.129, 1.415, 12.645], [-8.603, 0.783, 13.347], [-1.571, 0.838, 13.354], [-2.469, 3.351, 13.642], [-7.5, -1.646, 13.658], [-6.714, 2.772, 14.019], [-12.02, -2.096, 14.252], [-6.018, 0.508, 14.257], [-8.988, -0.808, 13.996], [-2.958, 1.719, 13.993], [-10.932, -4.19, 14.015], [-3.972, 1.086, 15.221], [-10.195, -0.985, 15.204], [-7.18, 0.076, 17.514], [-9.69, 1.976, 17.507], [-10.178, -1.106, 17.44], [-12.74, 0.726, 17.386], [-13.229, -2.393, 17.504], [-15.724, -0.556, 17.455], [-16.193, -3.669, 17.456], [-6.667, 3.138, 17.226], [-8.41, 3.46, 20.168], [-8.932, 0.35, 20.216], [-11.473, 2.211, 20.237], [-11.956, -0.877, 20.206], [-14.485, 0.968, 20.175], [-14.978, -2.12, 20.213], [-17.53, -0.256, 20.213], [-5.917, 1.628, 20.178], [-8.447, 3.574, 23.223], [-8.946, 0.478, 23.223], [-11.472, 2.336, 23.223], [-11.971, -0.761, 23.223], [-14.498, 1.097, 23.223], [-14.997, -1.999, 23.223], [-17.524, -0.141, 23.223], [-18.022, -3.238, 23.223], [-8.384, -1.314, 25.922], [-10.911, 0.544, 25.922], [-11.409, -2.552, 25.922], [-13.936, -0.694, 25.922], [-14.435, -3.791, 25.922], [-16.962, -1.933, 25.922], [-17.461, -5.029, 25.922], [-7.885, 1.783, 25.922]]}, "run_times": ["search of a film's placings with PET-MAD (92 atoms): 97 s on 16 vCPUs (AMD EPYC).", "r²SCAN+rVV10 relaxation of a slab, 5 runs (32 to 92 atoms): 44 to 241 s each on 16 vCPUs (AMD EPYC, Intel Xeon).", "r²SCAN+rVV10 levels of a slab (92 atoms): 95 s on 16 vCPUs (Intel Xeon)."]}